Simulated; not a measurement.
{"formula": "KMgBe2F8", "space_group": "P-1", "property": "relaxed structure and formation energy", "method": {"name": "r²SCAN", "program": "dft", "known_error": "On oxides and halides in our tests, it missed measured formation enthalpies by 0.07 eV per atom and volumes by 1% on average. Its competing phases and elements may have used any of our builds. Put on one zero, their energies agreed within 0.13 meV per atom in nine of ten, but about one magnetic run in fifty ended in another state."}, "notes": ["A learned potential took the relaxation's first steps, and DFT finished it. No distortion of lower symmetry was looked for, except any that an order of spins or orbitals brings, so the crystal may be unstable against one.", "The hull is built from a list of measured and predicted phases of these elements, in the same method. Most of those were relaxed by a learned potential and then loosely by DFT, which in a few left the potential's cell as it was.", "A label such as F1 counts that element's sites, in the structure's order.", "The formation energy is relative to bcc K, hcp Mg, hcp Be and F₂ molecules.", "Our list of phases has no other structure of this formula, so none was compared.", "Where the moments lie on non-metals, the gap in r²SCAN can be far narrower than a hybrid functional's.", "r²SCAN can choose the wrong magnetic order, or give one to a crystal that really has none."], "caution": "Some of these results are doubtful; see the notes after them.", "structure": {"cell": {"a": 4.928, "b": 4.96, "c": 7.269, "alpha": 104.16, "beta": 96, "gamma": 118.24}, "sites": [["K", "1a", 0, 0, 0], ["Mg", "1f", 0.5, 0, 0.5], ["Be", "2i", 0.2611, 0.4629, 0.717], ["F", "2i", 0.0736, 0.8275, 0.3264], ["F", "2i", 0.2836, 0.761, 0.6798], ["F", "2i", 0.383, 0.6041, 0.9631], ["F", "2i", 0.4949, 0.6142, 0.3463]], "relaxed_in": "r²SCAN", "before_relaxation": {"source": "a calculated one from the Alexandria database", "space_group": "R-3", "cell": {"a": 4.987, "c": 21.812}, "sites": [["K", "3a", 0, 0, 0], ["Mg", "3b", 0, 0, 0.5], ["Be", "6c", 0, 0, 0.2411], ["F", "6c", 0, 0, 0.313], ["F", "18f", 0.0181, 0.39, 0.887]]}}, "values": {"formation_energy_eV_per_atom": -3.204, "energy_above_hull_meV_per_atom": 62, "cohesive_energy_eV_per_atom": 4.64, "band_gap_eV": 1.22, "gap_is_direct": false, "least_direct_gap_eV": 1.24, "density_g_per_cm3": 2.64, "volume_Å3_per_atom": 12.22, "magnetic_order": "ferromagnetic", "kind_of_order_is_decided_in_this_method": false, "net_moment_μB_per_formula_unit": 1.0, "dimensions_of_bonding": 3, "is_polar": false, "nearest_neighbours_Å": {"Be–F": 1.51, "Mg–F": 1.95, "K–F": 2.66}, "neighbours": {"K": "12 F at 2.66 to 3.29 Å [2 more F at 3.50 Å]", "Mg": "6 F (2 at 1.95, 2 at 1.99 and 2 at 2.03 Å) [MgF₆ octahedron]", "Be": "4 F (1 at 1.51, 2 at 1.52 and 1 at 1.68 Å) [BeF₄ tetrahedron, uneven bonds, angles 100 to 116°]", "F1 and F4": "1 Be at 1.51 to 1.52 Å, 1 Mg at 1.95 to 1.99 Å and 1 K at 2.76 to 3.08 Å", "F2": "1 Be at 1.52 Å, 1 Mg at 2.03 Å and 1 K at 3.11 Å", "F3": "1 Be at 1.68 Å and 3 K (1 at 2.66, 1 at 2.79 and 1 at 3.29 Å)"}, "shortest_distances_of_other_pairs_Å": {"Mg–Be": 3.21, "K–Be": 3.34}, "lowest_mixture_of_other_formulas": [{"formula": "KMgBe3F9", "space_group": "P-6c2", "share_of_atoms": 0.778, "formation_energy_eV_per_atom": -3.556, "structure_is_by_analogy": true}, {"formula": "KMgF3", "space_group": "Pm-3m", "share_of_atoms": 0.139, "formation_energy_eV_per_atom": -3.577, "structure_is_from": "the Materials Project"}, {"formula": "F2", "space_group": "C2/c", "share_of_atoms": 0.083, "formation_energy_eV_per_atom": -0.048, "structure_is_from": "the Materials Project"}], "energy_above_that_mixture_meV_per_atom": 62}, "notes_on_the_results": {"notes": ["The crystal's relaxation began in space group R-3 with 12 atoms in the primitive cell, and didn't keep that symmetry.", "Through its 6 F, Mg shares corners with 6 Be. Through its 4 F, Be shares corners with 3 Mg. That count leaves out K.", "The magnetic order is undecided, since the lowest states are too close to rank with confidence.", "The band gap is indirect, from the zone-boundary point k = (0.5, 0, 0) to the zone-boundary point k = (0.5, −0.5, 0). Both edges of the gap belong to the minority spin. The least direct gap within one spin lies at the zone-boundary point k = (0.5, −0.5, 0). Here k is in the reciprocal axes of the conventional cell."]}, "run_times": {"relaxation_and_ground_state": ["The learned potential PET-MAD, first guess at the structure, which DFT may not use (12 atoms): 9 s on 4 vCPUs (Intel Xeon).", "r²SCAN single point, 4 runs (12 atoms): from 8 s (196 k-points, light settings) to 25 s (196 k-points, spin-polarised, light settings) on 4 vCPUs (Intel Xeon), summing to 55 s.", "r²SCAN single point, 18 runs (spin-polarised): from 6 s (12 atoms, 256 k-points, light settings) to 5.2 min (48 atoms, 216 k-points) on 16 vCPUs, summing to 14 min.", "r²SCAN relaxation, 9 runs (spin-polarised): from 11 s (24 atoms, 36 k-points, 2 steps) to 3.5 min (48 atoms, 80 k-points, 14 steps) on 16 vCPUs (Intel Xeon), summing to 11 min.", "r²SCAN single point, 2 runs (24 atoms, 128 k-points, spin-polarised, light settings): 3.1 to 3.3 min each on 16 vCPUs (Intel Xeon).", "r²SCAN single point with band energies, 2 runs (12 atoms, 288 k-points, spin-polarised): 14 s (bands at 60 k-points) and 17 s (bands at 236 k-points) on 16 vCPUs (Intel Xeon).", "Together these used 8.7 vCPU-hours."]}}